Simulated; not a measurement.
{"formula": "NaRhF5", "space_group": "C2/c", "property": "effective masses", "method": {"name": "r²SCAN without spin–orbit coupling or phonons, as the bare bands' conductivity masses, averaged over each edge's carriers at 300 K", "program": "The DFT code and BoltzTraP2 26.3.1"}, "notes": ["A carrier's mass is the harmonic mean over directions.", "The distance to the next band is the least at one k-point, among the states within 0.1 eV of the edge.", "The moments are held in their order, which a real crystal may have lost at 300 K. Another order, even of nearly the same energy, can halve or double a heavy mass.", "Values are capped at 50 mₑ. A heavier mass is only rough, and the interpolation's noise can make it far too light.", "Coordinates of k are in the reciprocal axes of the conventional cell.", "The remaining notes are on the crystal's structure and ground state.", "r²SCAN can choose the wrong magnetic order, or give one to a crystal that really has none."], "caution": "Some of these results are doubtful; see the notes after them.", "values": {"electron_mass_mₑ": 21, "electron_masses_by_direction_mₑ": {"along a": 11, "along b": 19, "normal to the ab plane": "over 50"}, "electron_density_of_states_mass_mₑ": 23, "effective_density_of_conduction_states_at_300_K_per_cm3": 2.8e+21, "conduction_bottom_at": "zone-boundary point k = (0.5, 0.5, −0.5)", "distance_to_the_next_conduction_band_of_its_spin_eV": 0.57, "hole_mass_mₑ": 9.3, "hole_masses_by_direction_mₑ": {"along c": 3.2, "normal to the bc plane": "over 50", "along b": "over 50"}, "hole_density_of_states_mass_mₑ": 19, "effective_density_of_valence_states_at_300_K_per_cm3": 2.1e+21, "valence_top_at": "zone-boundary point k = (1, 0, 0)", "distance_to_the_next_valence_band_of_its_spin_eV": 0.29}, "structure": {"cell": {"a": 9.037, "b": 6.56, "c": 7.502, "beta": 114.86}, "sites": [["Na", "4e", 0, 0.464, 0.25], ["Rh", "4a", 0, 0, 0], ["F", "4e", 0, 0.0956, 0.25], ["F", "8f", 0.0219, 0.2832, 0.9667], ["F", "8f", 0.2279, 0.0297, 0.6234]], "relaxed_in": "r²SCAN", "starting_structure": "a calculated one from the Alexandria database"}, "ground_state": {"method": "r²SCAN", "program": "dft", "energy_above_hull_meV_per_atom": 1, "magnetic_order": "antiferromagnetic"}, "notes_on_the_results": {"notes": ["The conduction band comes within 0.02 eV of its bottom at the zone-boundary point k = (0.5, 0.5, 0) too.", "Electrons, whose edge lies at the zone-boundary point k = (0.5, 0.5, −0.5): 11.3 mₑ along a, 18.8 along b and 3100 normal to the ab plane, with a harmonic mean of 21.1. Their band comes within 0.02 eV of that edge at the zone-boundary point k = (0.5, 0.5, 0), where the gap counts as direct. Their density-of-states mass, with all bands and valleys, is 23.0 mₑ. At the edge's own wavevector, the next band of its spin lies 1.53 eV higher. Among the states within 0.1 eV of the edge, that vertical distance falls to about 0.57 eV.", "The valence band comes within 0.02 eV of its top at the zone-boundary point k = (0.5, 0.5, 0) too.", "Holes, whose edge lies at the zone-boundary point k = (1, 0, 0): 3.19 mₑ along c, 190 normal to the bc plane and 330 along b, with a harmonic mean of 9.31. Their band comes within 0.02 eV of that edge at the zone-boundary point k = (0.5, 0.5, 0), where the gap counts as direct. Their density-of-states mass, with all bands and valleys, is 18.9 mₑ. At the edge's own wavevector, the next band of its spin lies 0.47 eV lower. Among the states within 0.1 eV of the edge, that vertical distance falls to about 0.29 eV.", "The gap of these bands, 0.74 eV, is well under HSE06's, 2.53, so their edges may be other states than the real ones, or have other shapes.", "The remaining notes are on the crystal's structure and ground state.", "Without a U, the gap in r²SCAN of a compound with moments on an open d shell can be several times too narrow.", "The ground state leaves out spin–orbit coupling, which is strong on Rh, and can change or remove the moments, and with them the order and any gap."], "on_the_method": {"known_error": "We have no test on magnets or on bands as narrow as its electrons' and holes', whose masses depend strongly on the functional, and whose real carriers often hop as small polarons."}}, "run_times": {"this_property": ["r²SCAN single point with band energies, 5 runs (14 atoms, 192 k-points, spin-polarised): from 12 s (bands at 2 k-points) to 38 s (bands at 320 k-points) on 16 vCPUs, summing to 2.0 min.", "BoltzTraP2, band interpolation and Boltzmann transport (14 atoms, 8 bands, 396 irreducible k-points): 6 s on 4 vCPUs (Intel Xeon).", "Together these used 32 vCPU-minutes."]}}